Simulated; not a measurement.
{"material": "Rh on ZnO(000-1)", "family": "contacts to zinc oxide and gallium oxide", "design": {"semiconductor": "ZnO", "face": "(000-1)", "contact": "Rh"}, "name": "Rh on ZnO(000-1)", "semiconductor": "ZnO", "semiconductor_face": "(000-1)", "contact": "Rh", "contact_structure": "fcc", "contact_space_group": "Fm-3m", "spin": "none, so any magnetic order is left out", "terminating_element": null, "segregated_element": null, "method": "Periodic cells of alternating semiconductor and contact, each with two interfaces and its own orientation of the contact, which takes the strain. The learned potential PET-MAD chose each cell's endings and arrangement. Our DFT code then relaxed all but the semiconductor's middle in r²SCAN (PAW, 480 eV). A barrier joins r²SCAN's Fermi level to the bulk's HSE06 band edges through the electrostatic potential in that middle, with spin–orbit coupling in the valence edge. It is the named face's, and the interface energy is the mean of that face's and the opposite one's. The interface energy is against the bulk semiconductor and the strained contact, whose strain energy is the learned potential's, at the chemical potentials given, which are in the middle of any range that is left free, and against the pure element for any added atoms. That with no reservoir has each cell at the potentials that favour it least, of those that the two crystals allow. A relaxation has settled once its forces are under 0.12 eV/Å and the next step promises under 0.03 eV, or once they are under 0.35 eV/Å and two steps have gained under 0.03 eV.", "check_against_measurements": {"summary": "This method failed its comparison with measurements on such contacts. Against published electron barriers of 28 contacts on ZnO and β-Ga₂O₃, it was 0.57 eV off (root mean square), and 0.28 eV too low on average. The difference between two contacts was 0.75 eV off, which is worse than the 0.25 eV of predicting none, as it makes barriers vary with the metal far more than measured ones do. Compounds and interface energies are unchecked. That comparison came before the search was made to favour stoichiometric faces, and a rerun of most of its cases was still worse than predicting none. The calculated gaps of ZnO and β-Ga₂O₃ are only 2.50 and 4.19 eV, against a measured 3.35 (as quoted in Allen's thesis, University of Canterbury, 2008) and 4.88 (as quoted by Mock et al., Physical Review B 96, 245205, 2017), so hole barriers are probably too low. So these values are this method's, and aren't known to be a real contact's.", "properties": {}}, "notes": ["on this polar face the barrier is rough, as the potential's slope in the semiconductor's middle is followed in a straight line to the face", "every interface is clean and at 0 K; the search lets the outer 3 to 4 Å of each crystal mix, which for a reactive metal can take up most or all of the contact, as that may be only 11 Å thick", "the search is short and can miss the lowest arrangement, and the barriers have no image lowering or band bending", "the k-mesh is shifted to leave out the zone's centre, so states at a band's very edge aren't sampled; a negative barrier means that the Fermi level lies in the band, and its size is rough", "VASP supplied the band edges' small steps from the k-mesh to the true extrema, and the spin–orbit shift", "in choosing the cells, any more or less O than a stoichiometric face has was priced at whichever end of the semiconductor's range of chemical potentials favours it least", "the search could add or remove outer atoms, so the element that meets the contact needn't be the one that usually ends this face"], "caution": "Some of these results are doubtful; see the notes after them.", "electron_barrier_eV": 0.23, "hole_barrier_eV": 2.27, "hse06_band_gap_eV": 2.5, "interface_energy_J_per_m2": 2.0, "interface_energy_with_no_reservoir_J_per_m2": 2.0, "values_are": "means over the cells", "cells_without_a_result": 0, "barrier_standard_error_eV": 0.16, "barrier_standard_error_is": "from the 0.27 eV by which such a contact's cells usually scatter", "chemical_potentials_against_the_elements_eV": {"Zn": -1.64, "O": -1.64, "Rh": 0.0}, "cells": [{"contact_face": "(100)", "contact_strains_percent": [4.4, 0.4], "area_angstrom2": 45.4, "formula": "O45Rh42Zn45", "electron_barrier_eV": 0.04, "hole_barrier_eV": 2.46, "interface_energy_J_per_m2": 2.0, "rough_electron_barrier_at_the_opposite_face_eV": 1.03, "k_mesh": [6, 4, 1], "largest_force_eV_per_angstrom": 0.092, "relaxation_settled": true, "thickest_mixed_layer_angstrom": 0.0, "contact_atoms": 42, "contact_atoms_over_3.6_angstrom_from_the_semiconductors": 30, "structure_from_the_learned_potential": {"lattice_angstrom": [[4.858, 2.805, 0.0], [-6.478, 5.61, 0.0], [-1.339, 3.201, 36.765]], "species": ["Rh", "Rh", "Rh", "Rh", "Rh", "Rh", "Rh", "Rh", "Rh", "Rh", "Rh", "Rh", "Zn", "Zn", "Zn", "Zn", "Zn", "O", "O", "O", "O", "O", "Zn", "Zn", "Zn", "Zn", "Zn", "O", "O", "O", "O", "O", "Zn", "Zn", "Zn", "Zn", "Zn", "O", "O", "O", "O", "O", "Zn", "Zn", "Zn", "Zn", "Zn", "O", "O", "O", "O", "O", "Zn", "Zn", "Zn", "Zn", "Zn", "O", "O", "O", "O", "O", "Zn", "Zn", "Zn", "Zn", "Zn", "O", "O", "O", "O", "O", "Zn", "Zn", "Zn", "Zn", "Zn", "O", "O", "O", "O", "O", "Zn", "Zn", "Zn", "Zn", "Zn", "O", "O", "O", "O", "O", "Zn", "Zn", "Zn", "Zn", "Zn", "O", "O", "O", "O", "O", "Rh", "Rh", "Rh", "Rh", "Rh", "Rh", "Rh", "Rh", "Rh", "Rh", "Rh", "Rh", "Rh", "Rh", "Rh", "Rh", "Rh", "Rh", "Rh", "Rh", "Rh", "Rh", "Rh", "Rh", "Rh", "Rh", "Rh", "Rh", "Rh", "Rh"], "cartesian_positions_angstrom": [[1.573, 2.818, -14.808], [0.233, 5.142, -14.803], [-3.561, 6.101, -14.801], [-1.12, 7.484, -14.775], [-2.207, 3.758, -14.773], [-0.854, 1.415, -14.75], [-4.112, 4.223, -13.018], [2.08, 4.677, -13.003], [3.443, 2.32, -13.005], [-1.667, 5.601, -13.02], [1.029, 0.946, -13.005], [-0.317, 3.278, -13.003], [1.632, 2.825, -10.932], [0.034, 5.581, -10.876], [-3.255, 5.669, -10.867], [-1.611, 8.402, -10.76], [-1.634, 2.831, -10.755], [1.622, 0.972, -10.114], [0.023, 3.741, -10.113], [-1.601, 6.53, -10.115], [-3.252, 3.778, -10.115], [3.234, 3.746, -10.107], [0.011, 3.747, -8.131], [1.624, 0.952, -8.131], [-1.614, 6.542, -8.135], [-3.246, 3.756, -8.135], [3.233, 3.743, -8.128], [-1.62, 2.817, -7.522], [-1.615, 8.419, -7.522], [0.005, 5.614, -7.509], [-3.239, 5.623, -7.51], [1.62, 2.813, -7.499], [-3.238, 5.614, -5.529], [-1.62, 2.809, -5.538], [0.0, 5.614, -5.528], [0.001, 0.003, -5.538], [1.62, 2.809, -5.521], [1.619, 0.937, -4.907], [-3.237, 3.744, -4.908], [-1.619, 6.55, -4.908], [3.242, 3.746, -4.909], [-0.002, 3.744, -4.907], [1.619, 0.935, -2.929], [-3.239, 3.74, -2.929], [-1.619, 6.545, -2.929], [3.239, 3.74, -2.929], [0.0, 3.74, -2.929], [-3.239, 5.61, -2.296], [-1.619, 2.805, -2.296], [0.0, 5.61, -2.296], [0.0, 0.0, -2.296], [1.619, 2.805, -2.296], [-3.239, 5.61, -0.316], [-1.619, 2.805, -0.316], [0.0, 5.61, -0.316], [0.0, 0.0, -0.316], [1.619, 2.805, -0.316], [1.619, 0.935, 0.316], [-3.239, 3.74, 0.316], [-1.619, 6.545, 0.316], [3.239, 3.74, 0.316], [0.0, 3.74, 0.316], [1.619, 0.935, 2.296], [-3.239, 3.74, 2.296], [-1.619, 6.545, 2.296], [3.239, 3.74, 2.296], [0.0, 3.74, 2.296], [-3.239, 5.61, 2.929], [-1.619, 2.805, 2.929], [0.0, 5.61, 2.929], [0.0, 0.0, 2.929], [1.619, 2.805, 2.929], [-3.24, 5.605, 4.896], [-1.623, 2.801, 4.898], [-0.003, 5.61, 4.902], [0.002, -0.009, 4.902], [1.617, 2.798, 4.899], [1.622, 0.93, 5.543], [-3.239, 3.74, 5.544], [-1.626, 6.537, 5.55], [3.238, 3.735, 5.531], [-0.002, 3.737, 5.531], [3.243, 3.728, 7.495], [-0.005, 3.738, 7.495], [-4.847, 6.535, 7.509], [-3.234, 3.743, 7.509], [-1.644, 6.522, 7.52], [-6.47, 5.598, 8.132], [0.0, 5.611, 8.132], [1.615, 2.803, 8.138], [-1.618, 2.792, 8.146], [-3.254, 5.593, 8.224], [-6.42, 5.592, 10.09], [0.03, 5.646, 10.09], [1.607, 2.847, 10.095], [-1.58, 2.753, 10.105], [-3.267, 5.584, 10.205], [-1.613, 6.531, 10.658], [-0.023, 3.784, 10.658], [3.277, 3.674, 10.661], [1.584, 0.995, 10.762], [-3.198, 3.665, 10.781], [3.456, 3.256, 12.682], [-0.278, 4.114, 12.683], [-1.656, 6.489, 12.701], [1.076, 1.761, 12.718], [-2.76, 2.795, 12.724], [-4.091, 5.077, 12.832], [-0.835, 2.277, 14.495], [1.585, 3.689, 14.495], [-3.518, 6.983, 14.522], [-2.154, 4.626, 14.523], [-6.014, 5.538, 14.535], [0.199, 5.989, 14.537], [-4.088, 5.082, 16.381], [1.043, 1.804, 16.387], [-0.301, 4.128, 16.384], [-1.664, 6.483, 16.38], [3.458, 3.228, 16.385], [-2.742, 2.749, 16.386], [-3.55, 6.952, 18.249], [1.577, 3.678, 18.256], [0.23, 6.014, 18.246], [-5.979, 5.548, 18.248], [-0.851, 2.275, 18.257], [-2.198, 4.613, 18.248], [3.473, 3.211, 20.117], [-2.728, 2.752, 20.117], [-4.074, 5.087, 20.113], [1.043, 1.811, 20.118], [-0.318, 4.147, 20.118], [-1.664, 6.479, 20.113]]}, "structure_relaxed_in_r2scan": {"lattice_angstrom": [[4.858, 2.805, 0.0], [-6.478, 5.61, 0.0], [-1.353, 3.19, 36.792]], "species": ["Rh", "Rh", "Rh", "Rh", "Rh", "Rh", "Rh", "Rh", "Rh", "Rh", "Rh", "Rh", "Zn", "Zn", "Zn", "Zn", "Zn", "O", "O", "O", "O", "O", "Zn", "Zn", "Zn", "Zn", "Zn", "O", "O", "O", "O", "O", "Zn", "Zn", "Zn", "Zn", "Zn", "O", "O", "O", "O", "O", "Zn", "Zn", "Zn", "Zn", "Zn", "O", "O", "O", "O", "O", "Zn", "Zn", "Zn", "Zn", "Zn", "O", "O", "O", "O", "O", "Zn", "Zn", "Zn", "Zn", "Zn", "O", "O", "O", "O", "O", "Zn", "Zn", "Zn", "Zn", "Zn", "O", "O", "O", "O", "O", "Zn", "Zn", "Zn", "Zn", "Zn", "O", "O", "O", "O", "O", "Zn", "Zn", "Zn", "Zn", "Zn", "O", "O", "O", "O", "O", "Rh", "Rh", "Rh", "Rh", "Rh", "Rh", "Rh", "Rh", "Rh", "Rh", "Rh", "Rh", "Rh", "Rh", "Rh", "Rh", "Rh", "Rh", "Rh", "Rh", "Rh", "Rh", "Rh", "Rh", "Rh", "Rh", "Rh", "Rh", "Rh", "Rh"], "cartesian_positions_angstrom": [[1.571, 2.815, -14.812], [0.231, 5.151, -14.816], [-3.546, 6.098, -14.803], [-1.109, 7.502, -14.795], [-2.179, 3.761, -14.786], [-0.832, 1.427, -14.773], [-4.093, 4.222, -13.031], [2.105, 4.689, -13.022], [3.464, 2.346, -13.017], [-1.658, 5.624, -13.019], [1.05, 0.948, -12.998], [-0.303, 3.294, -12.994], [1.641, 2.823, -10.941], [0.031, 5.584, -10.881], [-3.25, 5.648, -10.866], [-1.624, 8.395, -10.766], [-1.64, 2.808, -10.762], [1.619, 0.961, -10.125], [0.019, 3.731, -10.124], [-1.603, 6.521, -10.109], [-3.253, 3.764, -10.106], [3.228, 3.733, -10.086], [0.009, 3.738, -8.155], [1.62, 0.947, -8.155], [-1.616, 6.532, -8.146], [-3.249, 3.75, -8.144], [3.23, 3.735, -8.129], [-1.621, 2.812, -7.514], [-1.615, 8.411, -7.514], [0.002, 5.603, -7.502], [-3.244, 5.618, -7.504], [1.614, 2.804, -7.492], [-3.24, 5.612, -5.536], [-1.62, 2.808, -5.544], [0.0, 5.61, -5.534], [0.001, 0.0, -5.543], [1.618, 2.806, -5.527], [1.618, 0.934, -4.896], [-3.238, 3.741, -4.899], [-1.62, 6.547, -4.898], [3.241, 3.743, -4.9], [-0.003, 3.741, -4.896], [1.619, 0.935, -2.929], [-3.239, 3.74, -2.929], [-1.619, 6.545, -2.929], [3.239, 3.74, -2.929], [0.0, 3.74, -2.929], [-3.239, 5.61, -2.296], [-1.619, 2.805, -2.296], [0.0, 5.61, -2.296], [0.0, 0.0, -2.296], [1.619, 2.805, -2.296], [-3.239, 5.61, -0.316], [-1.619, 2.805, -0.316], [0.0, 5.61, -0.316], [0.0, 0.0, -0.316], [1.619, 2.805, -0.316], [1.619, 0.935, 0.316], [-3.239, 3.74, 0.316], [-1.619, 6.545, 0.316], [3.239, 3.74, 0.316], [0.0, 3.74, 0.316], [1.619, 0.935, 2.296], [-3.239, 3.74, 2.296], [-1.619, 6.545, 2.296], [3.239, 3.74, 2.296], [0.0, 3.74, 2.296], [-3.239, 5.61, 2.929], [-1.619, 2.805, 2.929], [0.0, 5.61, 2.929], [0.0, 0.0, 2.929], [1.619, 2.805, 2.929], [-3.24, 5.606, 4.896], [-1.622, 2.801, 4.9], [-0.002, 5.608, 4.904], [-0.0, -0.006, 4.904], [1.617, 2.801, 4.901], [1.622, 0.931, 5.533], [-3.239, 3.74, 5.534], [-1.626, 6.538, 5.536], [3.237, 3.736, 5.528], [-0.003, 3.736, 5.528], [3.236, 3.734, 7.501], [-0.006, 3.733, 7.502], [-4.851, 6.539, 7.505], [-3.235, 3.742, 7.506], [-1.636, 6.53, 7.511], [-6.474, 5.602, 8.109], [0.0, 5.609, 8.11], [1.614, 2.801, 8.13], [-1.624, 2.796, 8.14], [-3.249, 5.599, 8.185], [-6.437, 5.608, 10.082], [0.027, 5.637, 10.083], [1.611, 2.831, 10.108], [-1.604, 2.78, 10.119], [-3.246, 5.606, 10.168], [-1.605, 6.544, 10.65], [-0.02, 3.778, 10.663], [3.267, 3.693, 10.667], [1.594, 0.964, 10.754], [-3.231, 3.706, 10.775], [3.463, 3.233, 12.717], [-0.298, 4.125, 12.717], [-1.656, 6.485, 12.723], [1.056, 1.778, 12.735], [-2.739, 2.769, 12.746], [-4.086, 5.073, 12.793], [-0.839, 2.271, 14.529], [1.58, 3.679, 14.536], [-3.54, 6.965, 14.535], [-2.18, 4.624, 14.537], [-5.976, 5.534, 14.553], [0.229, 6.002, 14.558], [-4.086, 5.079, 16.421], [1.044, 1.809, 16.4], [-0.305, 4.14, 16.384], [-1.661, 6.481, 16.384], [3.468, 3.212, 16.384], [-2.736, 2.74, 16.403], [-3.541, 6.948, 18.262], [1.583, 3.674, 18.263], [0.229, 6.011, 18.268], [-5.979, 5.549, 18.268], [-0.848, 2.276, 18.261], [-2.194, 4.611, 18.261], [3.47, 3.208, 20.123], [-2.731, 2.745, 20.131], [-4.073, 5.083, 20.132], [1.052, 1.81, 20.13], [-0.305, 4.144, 20.122], [-1.659, 6.477, 20.12]]}}, {"contact_face": "(110)", "contact_strains_percent": [4.4, -0.6], "area_angstrom2": 63.6, "formula": "O63Rh60Zn63", "electron_barrier_eV": 0.49, "hole_barrier_eV": 2.01, "interface_energy_J_per_m2": 2.11, "rough_electron_barrier_at_the_opposite_face_eV": 0.33, "k_mesh": [6, 2, 1], "largest_force_eV_per_angstrom": 0.081, "relaxation_settled": true, "thickest_mixed_layer_angstrom": 0.0, "contact_atoms": 60, "contact_atoms_over_3.6_angstrom_from_the_semiconductors": 37, "structure_from_the_learned_potential": {"lattice_angstrom": [[4.858, 2.805, 0.0], [-8.097, 8.415, 0.0], [-2.728, 2.58, 37.194]], "species": ["Rh", "Rh", "Rh", "Rh", "Rh", "Rh", "Rh", "Rh", "Rh", "Rh", "Rh", "Rh", "Rh", "Rh", "Rh", "Rh", "Rh", "Rh", "Zn", "Zn", "Zn", "Zn", "Zn", "Zn", "Zn", "O", "O", "O", "O", "O", "O", "O", "Zn", "Zn", "Zn", "Zn", "Zn", "Zn", "Zn", "O", "O", "O", "O", "O", "O", "O", "Zn", "Zn", "Zn", "Zn", "Zn", "Zn", "Zn", "O", "O", "O", "O", "O", "O", "O", "Zn", "Zn", "Zn", "Zn", "Zn", "Zn", "Zn", "O", "O", "O", "O", "O", "O", "O", "Zn", "Zn", "Zn", "Zn", "Zn", "Zn", "Zn", "O", "O", "O", "O", "O", "O", "O", "Zn", "Zn", "Zn", "Zn", "Zn", "Zn", "Zn", "O", "O", "O", "O", "O", "O", "O", "Zn", "Zn", "Zn", "Zn", "Zn", "Zn", "Zn", "O", "O", "O", "O", "O", "O", "O", "Zn", "Zn", "Zn", "Zn", "Zn", "Zn", "Zn", "O", "O", "O", "O", "O", "O", "O", "Zn", "Zn", "Zn", "Zn", "Zn", "Zn", "Zn", "O", "O", "O", "O", "O", "O", "O", "Rh", "Rh", "Rh", "Rh", "Rh", "Rh", "Rh", "Rh", "Rh", "Rh", "Rh", "Rh", "Rh", "Rh", "Rh", "Rh", "Rh", "Rh", "Rh", "Rh", "Rh", "Rh", "Rh", "Rh", "Rh", "Rh", "Rh", "Rh", "Rh", "Rh", "Rh", "Rh", "Rh", "Rh", "Rh", "Rh", "Rh", "Rh", "Rh", "Rh", "Rh", "Rh"], "cartesian_positions_angstrom": [[0.489, 2.05, -15.346], [-1.398, 5.325, -15.336], [-5.719, 7.195, -15.329], [-3.286, 8.598, -15.311], [1.031, 6.731, -15.299], [2.927, 3.457, -15.294], [0.765, 4.38, -13.973], [-5.457, 9.545, -13.966], [-1.659, 2.997, -13.951], [-1.117, 7.646, -13.943], [-7.859, 8.127, -13.943], [-3.558, 6.28, -13.936], [0.467, 2.041, -12.774], [-1.403, 5.305, -12.769], [-5.719, 7.196, -12.764], [-3.276, 8.618, -12.755], [-3.794, 3.922, -12.748], [2.95, 3.474, -12.742], [-1.588, 2.875, -11.039], [-8.01, 8.388, -11.01], [-3.239, 5.714, -10.89], [-1.554, 8.383, -10.802], [-4.864, 8.47, -10.684], [0.017, 5.598, -10.64], [1.608, 2.811, -10.61], [3.277, 3.772, -10.194], [-3.197, 3.76, -10.153], [-3.216, 9.392, -10.12], [-4.835, 6.544, -10.085], [-1.634, 6.57, -10.074], [-6.5, 9.33, -10.073], [-0.039, 3.733, -10.074], [3.259, 3.758, -8.185], [-3.218, 3.749, -8.151], [-3.232, 9.372, -8.125], [-4.85, 6.54, -8.095], [-1.632, 6.557, -8.087], [-6.489, 9.341, -8.087], [-0.019, 3.738, -8.088], [1.637, 2.82, -7.543], [0.011, 5.625, -7.529], [-4.847, 8.421, -7.518], [-1.624, 8.431, -7.503], [-1.629, 2.796, -7.511], [-3.236, 5.601, -7.5], [4.84, 2.816, -7.506], [-4.856, 8.42, -5.525], [-3.238, 5.607, -5.514], [-1.621, 8.42, -5.515], [-1.623, 2.802, -5.523], [0.005, 5.613, -5.534], [-0.007, 0.006, -5.519], [1.625, 2.812, -5.544], [1.619, 0.943, -4.919], [-4.856, 6.551, -4.912], [-3.24, 9.356, -4.909], [-3.238, 3.739, -4.908], [-1.615, 6.547, -4.914], [3.234, 3.742, -4.908], [0.002, 3.742, -4.921], [1.619, 0.935, -2.929], [-4.858, 6.545, -2.929], [-3.239, 9.35, -2.929], [-3.239, 3.74, -2.929], [-1.619, 6.545, -2.929], [3.239, 3.74, -2.929], [0.0, 3.74, -2.929], [-4.858, 8.415, -2.296], [-3.239, 5.61, -2.296], [-1.619, 8.415, -2.296], [-1.619, 2.805, -2.296], [0.0, 5.61, -2.296], [0.0, 0.0, -2.296], [1.619, 2.805, -2.296], [-4.858, 8.415, -0.316], [-3.239, 5.61, -0.316], [-1.619, 8.415, -0.316], [-1.619, 2.805, -0.316], [0.0, 5.61, -0.316], [0.0, 0.0, -0.316], [1.619, 2.805, -0.316], [1.619, 0.935, 0.316], [-4.858, 6.545, 0.316], [-3.239, 9.35, 0.316], [-3.239, 3.74, 0.316], [-1.619, 6.545, 0.316], [3.239, 3.74, 0.316], [0.0, 3.74, 0.316], [1.619, 0.935, 2.296], [-4.858, 6.545, 2.296], [-3.239, 9.35, 2.296], [-3.239, 3.74, 2.296], [-1.619, 6.545, 2.296], [3.239, 3.74, 2.296], [0.0, 3.74, 2.296], [-4.858, 8.415, 2.929], [-3.239, 5.61, 2.929], [-1.619, 8.415, 2.929], [-1.619, 2.805, 2.929], [0.0, 5.61, 2.929], [0.0, 0.0, 2.929], [1.619, 2.805, 2.929], [-4.86, 8.408, 4.913], [-3.242, 5.623, 4.905], [-1.623, 8.413, 4.913], [-1.616, 2.805, 4.905], [-0.018, 5.612, 4.898], [0.012, -0.013, 4.905], [1.614, 2.784, 4.898], [1.621, 0.925, 5.56], [-4.863, 6.54, 5.558], [-3.243, 9.344, 5.556], [-3.248, 3.744, 5.496], [-1.626, 6.549, 5.562], [3.238, 3.728, 5.494], [0.009, 3.744, 5.52], [-3.268, 3.736, 7.454], [3.224, 3.71, 7.452], [0.045, 3.762, 7.492], [-3.262, 9.348, 7.536], [-4.866, 6.519, 7.539], [-6.469, 9.329, 7.545], [-1.63, 6.554, 7.546], [-1.612, 2.805, 7.992], [4.831, 2.818, 8.154], [-3.237, 5.573, 8.16], [1.632, 2.795, 8.164], [0.002, 5.619, 8.164], [-1.645, 8.426, 8.189], [-4.857, 8.381, 8.191], [-1.582, 2.814, 9.907], [-0.095, 0.114, 10.113], [-3.18, 5.456, 10.122], [-1.692, 8.485, 10.171], [-4.827, 8.308, 10.175], [1.672, 2.797, 10.159], [0.025, 5.648, 10.158], [-0.007, 3.728, 10.573], [-6.476, 9.316, 10.624], [-1.64, 6.555, 10.625], [-4.817, 6.421, 10.705], [-3.318, 9.439, 10.706], [3.164, 3.868, 10.784], [-3.157, 3.595, 10.785], [2.362, 5.107, 12.508], [-3.83, 10.19, 12.61], [-4.426, 5.614, 12.612], [-0.067, 3.699, 12.623], [-1.948, 6.943, 12.632], [-6.296, 8.866, 12.634], [2.104, 2.784, 13.841], [0.219, 6.044, 13.842], [-0.372, 1.348, 13.86], [-2.257, 4.621, 13.859], [-4.128, 7.901, 13.871], [-1.704, 9.308, 13.875], [-0.081, 3.694, 15.189], [-6.293, 8.845, 15.203], [-1.967, 6.961, 15.2], [2.351, 5.101, 15.164], [-4.401, 5.568, 15.192], [-3.859, 10.237, 15.193], [0.187, 6.03, 16.533], [-1.7, 9.308, 16.547], [-0.344, 1.365, 16.539], [-2.231, 4.634, 16.538], [-4.128, 7.905, 16.549], [2.074, 2.762, 16.535], [-4.398, 5.566, 17.896], [-6.286, 8.841, 17.913], [-0.078, 3.698, 17.912], [-1.967, 6.972, 17.91], [-3.859, 10.244, 17.9], [2.35, 5.1, 17.871], [-4.128, 7.904, 19.206], [2.083, 2.766, 19.199], [0.196, 6.036, 19.194], [-1.698, 9.309, 19.204], [-0.353, 1.361, 19.202], [-2.241, 4.63, 19.201], [-3.856, 10.243, 20.542], [2.347, 5.098, 20.534], [-4.402, 5.565, 20.538], [-6.288, 8.841, 20.545], [-0.074, 3.701, 20.537], [-1.96, 6.972, 20.536]]}, "structure_relaxed_in_r2scan": {"lattice_angstrom": [[4.858, 2.805, 0.0], [-8.097, 8.415, 0.0], [-2.731, 2.581, 37.201]], "species": ["Rh", "Rh", "Rh", "Rh", "Rh", "Rh", "Rh", "Rh", "Rh", "Rh", "Rh", "Rh", "Rh", "Rh", "Rh", "Rh", "Rh", "Rh", "Zn", "Zn", "Zn", "Zn", "Zn", "Zn", "Zn", "O", "O", "O", "O", "O", "O", "O", "Zn", "Zn", "Zn", "Zn", "Zn", "Zn", "Zn", "O", "O", "O", "O", "O", "O", "O", "Zn", "Zn", "Zn", "Zn", "Zn", "Zn", "Zn", "O", "O", "O", "O", "O", "O", "O", "Zn", "Zn", "Zn", "Zn", "Zn", "Zn", "Zn", "O", "O", "O", "O", "O", "O", "O", "Zn", "Zn", "Zn", "Zn", "Zn", "Zn", "Zn", "O", "O", "O", "O", "O", "O", "O", "Zn", "Zn", "Zn", "Zn", "Zn", "Zn", "Zn", "O", "O", "O", "O", "O", "O", "O", "Zn", "Zn", "Zn", "Zn", "Zn", "Zn", "Zn", "O", "O", "O", "O", "O", "O", "O", "Zn", "Zn", "Zn", "Zn", "Zn", "Zn", "Zn", "O", "O", "O", "O", "O", "O", "O", "Zn", "Zn", "Zn", "Zn", "Zn", "Zn", "Zn", "O", "O", "O", "O", "O", "O", "O", "Rh", "Rh", "Rh", "Rh", "Rh", "Rh", "Rh", "Rh", "Rh", "Rh", "Rh", "Rh", "Rh", "Rh", "Rh", "Rh", "Rh", "Rh", "Rh", "Rh", "Rh", "Rh", "Rh", "Rh", "Rh", "Rh", "Rh", "Rh", "Rh", "Rh", "Rh", "Rh", "Rh", "Rh", "Rh", "Rh", "Rh", "Rh", "Rh", "Rh", "Rh", "Rh"], "cartesian_positions_angstrom": [[0.49, 2.048, -15.363], [-1.399, 5.325, -15.355], [-5.717, 7.19, -15.347], [-3.284, 8.598, -15.33], [1.037, 6.725, -15.311], [2.934, 3.457, -15.304], [0.769, 4.377, -13.992], [-5.454, 9.547, -13.988], [-1.658, 2.999, -13.977], [-1.113, 7.637, -13.969], [-7.856, 8.122, -13.968], [-3.562, 6.282, -13.965], [0.472, 2.043, -12.778], [-1.397, 5.307, -12.773], [-5.718, 7.198, -12.766], [-3.27, 8.618, -12.758], [-3.792, 3.922, -12.745], [2.951, 3.477, -12.736], [-1.57, 2.883, -11.06], [-7.99, 8.388, -11.032], [-3.231, 5.716, -10.905], [-1.55, 8.381, -10.814], [-4.865, 8.458, -10.688], [0.009, 5.588, -10.642], [1.599, 2.801, -10.606], [3.273, 3.765, -10.217], [-3.196, 3.747, -10.171], [-3.219, 9.392, -10.128], [-4.829, 6.532, -10.078], [-1.632, 6.57, -10.061], [-6.494, 9.326, -10.05], [-0.034, 3.73, -10.046], [3.26, 3.756, -8.221], [-3.216, 3.744, -8.185], [-3.233, 9.371, -8.152], [-4.849, 6.534, -8.111], [-1.633, 6.556, -8.098], [-6.488, 9.336, -8.09], [-0.019, 3.735, -8.087], [1.642, 2.818, -7.53], [0.013, 5.627, -7.518], [-4.843, 8.415, -7.507], [-1.628, 8.431, -7.494], [-1.634, 2.788, -7.505], [-3.235, 5.591, -7.493], [4.834, 2.813, -7.499], [-4.854, 8.418, -5.531], [-3.237, 5.604, -5.521], [-1.621, 8.42, -5.521], [-1.624, 2.799, -5.533], [0.007, 5.614, -5.539], [-0.009, 0.005, -5.527], [1.627, 2.811, -5.548], [1.618, 0.94, -4.91], [-4.855, 6.548, -4.902], [-3.239, 9.355, -4.899], [-3.237, 3.737, -4.898], [-1.615, 6.546, -4.905], [3.235, 3.741, -4.896], [0.001, 3.739, -4.913], [1.619, 0.935, -2.929], [-4.858, 6.545, -2.929], [-3.239, 9.35, -2.929], [-3.239, 3.74, -2.929], [-1.619, 6.545, -2.929], [3.239, 3.74, -2.929], [0.0, 3.74, -2.929], [-4.858, 8.415, -2.296], [-3.239, 5.61, -2.296], [-1.619, 8.415, -2.296], [-1.619, 2.805, -2.296], [0.0, 5.61, -2.296], [0.0, 0.0, -2.296], [1.619, 2.805, -2.296], [-4.858, 8.415, -0.316], [-3.239, 5.61, -0.316], [-1.619, 8.415, -0.316], [-1.619, 2.805, -0.316], [0.0, 5.61, -0.316], [0.0, 0.0, -0.316], [1.619, 2.805, -0.316], [1.619, 0.935, 0.316], [-4.858, 6.545, 0.316], [-3.239, 9.35, 0.316], [-3.239, 3.74, 0.316], [-1.619, 6.545, 0.316], [3.239, 3.74, 0.316], [0.0, 3.74, 0.316], [1.619, 0.935, 2.296], [-4.858, 6.545, 2.296], [-3.239, 9.35, 2.296], [-3.239, 3.74, 2.296], [-1.619, 6.545, 2.296], [3.239, 3.74, 2.296], [0.0, 3.74, 2.296], [-4.858, 8.415, 2.929], [-3.239, 5.61, 2.929], [-1.619, 8.415, 2.929], [-1.619, 2.805, 2.929], [0.0, 5.61, 2.929], [0.0, 0.0, 2.929], [1.619, 2.805, 2.929], [-4.861, 8.407, 4.915], [-3.243, 5.62, 4.907], [-1.625, 8.414, 4.915], [-1.618, 2.804, 4.907], [-0.018, 5.612, 4.901], [0.009, -0.011, 4.907], [1.613, 2.785, 4.901], [1.619, 0.924, 5.551], [-4.864, 6.539, 5.547], [-3.246, 9.345, 5.546], [-3.249, 3.742, 5.491], [-1.628, 6.548, 5.551], [3.237, 3.728, 5.491], [0.007, 3.742, 5.513], [-3.268, 3.733, 7.457], [3.22, 3.714, 7.456], [0.034, 3.756, 7.491], [-3.266, 9.351, 7.533], [-4.868, 6.517, 7.534], [-6.474, 9.327, 7.542], [-1.635, 6.555, 7.543], [-1.618, 2.803, 7.993], [4.828, 2.817, 8.138], [-3.24, 5.574, 8.14], [1.624, 2.792, 8.139], [-0.007, 5.616, 8.138], [-1.649, 8.427, 8.167], [-4.86, 8.379, 8.167], [-1.593, 2.817, 9.928], [-0.097, 0.115, 10.114], [-3.184, 5.465, 10.116], [-1.694, 8.491, 10.164], [-4.827, 8.309, 10.164], [1.662, 2.794, 10.147], [0.015, 5.647, 10.146], [-0.01, 3.731, 10.585], [-6.475, 9.309, 10.624], [-1.649, 6.564, 10.625], [-4.822, 6.42, 10.702], [-3.327, 9.441, 10.702], [3.153, 3.856, 10.768], [-3.179, 3.603, 10.767], [2.361, 5.101, 12.52], [-3.828, 10.206, 12.615], [-4.406, 5.608, 12.613], [-0.069, 3.704, 12.638], [-1.945, 6.96, 12.64], [-6.276, 8.862, 12.639], [2.09, 2.772, 13.85], [0.21, 6.037, 13.858], [-0.353, 1.362, 13.858], [-2.24, 4.625, 13.856], [-4.121, 7.899, 13.866], [-1.697, 9.313, 13.879], [-0.076, 3.697, 15.203], [-6.282, 8.846, 15.207], [-1.962, 6.966, 15.206], [2.357, 5.1, 15.176], [-4.397, 5.577, 15.198], [-3.848, 10.234, 15.198], [0.192, 6.029, 16.55], [-1.695, 9.309, 16.566], [-0.335, 1.367, 16.556], [-2.223, 4.636, 16.556], [-4.123, 7.906, 16.57], [2.077, 2.762, 16.552], [-4.39, 5.564, 17.876], [-6.278, 8.839, 17.9], [-0.074, 3.698, 17.903], [-1.966, 6.974, 17.899], [-3.859, 10.248, 17.88], [2.356, 5.1, 17.86], [-4.126, 7.905, 19.219], [2.085, 2.765, 19.214], [0.196, 6.036, 19.209], [-1.696, 9.307, 19.222], [-0.349, 1.358, 19.215], [-2.239, 4.63, 19.211], [-3.849, 10.243, 20.549], [2.353, 5.1, 20.54], [-4.395, 5.567, 20.544], [-6.286, 8.844, 20.552], [-0.072, 3.703, 20.547], [-1.958, 6.972, 20.545]]}}, {"contact_face": "(111)", "contact_strains_percent": [4.4, 4.4], "area_angstrom2": 27.3, "formula": "O27Rh28Zn27", "electron_barrier_eV": 0.16, "hole_barrier_eV": 2.34, "interface_energy_J_per_m2": 1.91, "rough_electron_barrier_at_the_opposite_face_eV": 0.87, "k_mesh": [6, 6, 1], "largest_force_eV_per_angstrom": 0.056, "relaxation_settled": true, "thickest_mixed_layer_angstrom": 0.0, "contact_atoms": 28, "contact_atoms_over_3.6_angstrom_from_the_semiconductors": 20, "structure_from_the_learned_potential": {"lattice_angstrom": [[4.858, 2.805, 0.0], [-4.858, 2.805, 0.0], [-1.612, -0.958, 38.614]], "species": ["Rh", "Rh", "Rh", "Rh", "Rh", "Rh", "Rh", "Rh", "Zn", "Zn", "Zn", "O", "O", "O", "Zn", "Zn", "Zn", "O", "O", "O", "Zn", "Zn", "Zn", "O", "O", "O", "Zn", "Zn", "Zn", "O", "O", "O", "Zn", "Zn", "Zn", "O", "O", "O", "Zn", "Zn", "Zn", "O", "O", "O", "Zn", "Zn", "Zn", "O", "O", "O", "Zn", "Zn", "Zn", "O", "O", "O", "Zn", "Zn", "Zn", "O", "O", "O", "Rh", "Rh", "Rh", "Rh", "Rh", "Rh", "Rh", "Rh", "Rh", "Rh", "Rh", "Rh", "Rh", "Rh", "Rh", "Rh", "Rh", "Rh", "Rh", "Rh"], "cartesian_positions_angstrom": [[4.855, 2.817, -15.211], [2.412, 4.211, -15.217], [2.426, 1.429, -15.217], [0.008, 2.808, -15.216], [-1.624, 2.815, -13.188], [0.807, 1.435, -13.099], [3.215, 2.802, -13.1], [0.825, 4.205, -13.1], [4.858, 2.816, -10.89], [1.62, 2.815, -10.86], [-1.618, 2.816, -10.666], [0.018, 3.766, -10.113], [3.243, 3.729, -10.113], [1.599, 0.954, -10.113], [0.012, 3.756, -8.127], [3.241, 3.733, -8.127], [1.606, 0.948, -8.127], [-1.619, 2.813, -7.534], [1.62, 2.813, -7.505], [0.0, 0.008, -7.501], [-1.62, 2.808, -5.544], [-0.001, 0.004, -5.519], [1.619, 2.808, -5.522], [1.623, 0.938, -4.909], [-1.62, 0.943, -4.909], [-0.004, 3.742, -4.909], [1.619, 0.935, -2.929], [-1.619, 0.935, -2.929], [0.0, 3.74, -2.929], [-1.619, 2.805, -2.296], [0.0, 0.0, -2.296], [1.619, 2.805, -2.296], [-1.619, 2.805, -0.316], [0.0, 0.0, -0.316], [1.619, 2.805, -0.316], [1.619, 0.935, 0.316], [-1.619, 0.935, 0.316], [0.0, 3.74, 0.316], [1.619, 0.935, 2.296], [-1.619, 0.935, 2.296], [0.0, 3.74, 2.296], [-1.619, 2.805, 2.929], [0.0, 0.0, 2.929], [1.619, 2.805, 2.929], [-1.622, 2.8, 4.902], [0.0, -0.006, 4.902], [1.618, 2.802, 4.902], [1.618, 0.933, 5.537], [-1.618, 0.93, 5.537], [-0.003, 3.735, 5.537], [-1.61, 0.921, 7.507], [1.617, 0.937, 7.507], [-0.01, 3.726, 7.507], [1.619, 2.81, 8.15], [-1.632, 2.791, 8.15], [0.01, 5.595, 8.152], [1.624, 2.852, 10.114], [0.051, 5.561, 10.117], [-1.676, 2.764, 10.114], [-0.054, 3.687, 10.705], [1.613, 0.988, 10.705], [-1.56, 0.895, 10.707], [-0.696, 3.334, 12.732], [3.931, 3.321, 12.732], [1.63, 1.723, 12.732], [-3.236, 1.857, 12.815], [-2.334, 3.23, 14.824], [0.003, 1.857, 14.817], [2.359, 3.198, 14.825], [-0.019, 4.756, 14.825], [-1.612, 1.86, 16.967], [-4.05, 3.263, 16.967], [0.814, 3.256, 16.966], [-1.616, 4.663, 16.967], [-3.236, 1.858, 19.119], [-0.802, 0.453, 19.119], [-0.812, 3.257, 19.119], [1.622, 1.864, 19.119], [0.003, 4.661, 21.272], [2.434, 3.262, 21.272], [-2.427, 3.263, 21.272], [0.003, 1.858, 21.262]]}, "structure_relaxed_in_r2scan": {"lattice_angstrom": [[4.858, 2.805, 0.0], [-4.858, 2.805, 0.0], [-1.618, -0.954, 38.65]], "species": ["Rh", "Rh", "Rh", "Rh", "Rh", "Rh", "Rh", "Rh", "Zn", "Zn", "Zn", "O", "O", "O", "Zn", "Zn", "Zn", "O", "O", "O", "Zn", "Zn", "Zn", "O", "O", "O", "Zn", "Zn", "Zn", "O", "O", "O", "Zn", "Zn", "Zn", "O", "O", "O", "Zn", "Zn", "Zn", "O", "O", "O", "Zn", "Zn", "Zn", "O", "O", "O", "Zn", "Zn", "Zn", "O", "O", "O", "Zn", "Zn", "Zn", "O", "O", "O", "Rh", "Rh", "Rh", "Rh", "Rh", "Rh", "Rh", "Rh", "Rh", "Rh", "Rh", "Rh", "Rh", "Rh", "Rh", "Rh", "Rh", "Rh", "Rh", "Rh"], "cartesian_positions_angstrom": [[4.86, 2.81, -15.235], [2.408, 4.203, -15.24], [2.428, 1.425, -15.24], [0.007, 2.803, -15.242], [-1.632, 2.81, -13.187], [0.798, 1.418, -13.121], [3.229, 2.808, -13.117], [0.806, 4.208, -13.119], [4.859, 2.81, -10.895], [1.62, 2.808, -10.89], [-1.618, 2.809, -10.643], [0.027, 3.76, -10.107], [3.241, 3.714, -10.107], [1.594, 0.952, -10.106], [0.018, 3.754, -8.139], [3.24, 3.723, -8.139], [1.602, 0.947, -8.139], [-1.618, 2.808, -7.531], [1.62, 2.808, -7.49], [0.0, 0.003, -7.488], [-1.619, 2.807, -5.554], [0.0, 0.002, -5.522], [1.62, 2.807, -5.523], [1.624, 0.934, -4.899], [-1.62, 0.942, -4.899], [-0.005, 3.739, -4.899], [1.619, 0.935, -2.929], [-1.619, 0.935, -2.929], [0.0, 3.74, -2.929], [-1.619, 2.805, -2.296], [0.0, 0.0, -2.296], [1.619, 2.805, -2.296], [-1.619, 2.805, -0.316], [0.0, 0.0, -0.316], [1.619, 2.805, -0.316], [1.619, 0.935, 0.316], [-1.619, 0.935, 0.316], [0.0, 3.74, 0.316], [1.619, 0.935, 2.296], [-1.619, 0.935, 2.296], [0.0, 3.74, 2.296], [-1.619, 2.805, 2.929], [0.0, 0.0, 2.929], [1.619, 2.805, 2.929], [-1.621, 2.8, 4.902], [0.001, -0.005, 4.902], [1.619, 2.802, 4.902], [1.619, 0.933, 5.531], [-1.618, 0.93, 5.53], [-0.002, 3.734, 5.53], [-1.611, 0.922, 7.505], [1.619, 0.936, 7.505], [-0.008, 3.727, 7.505], [1.62, 2.807, 8.131], [-1.629, 2.792, 8.132], [0.009, 5.596, 8.133], [1.623, 2.834, 10.108], [0.034, 5.576, 10.11], [-1.654, 2.776, 10.108], [-0.04, 3.7, 10.702], [1.617, 0.974, 10.7], [-1.575, 0.903, 10.702], [-0.686, 3.33, 12.744], [3.931, 3.321, 12.741], [1.625, 1.716, 12.74], [-3.23, 1.858, 12.821], [-2.356, 3.244, 14.838], [0.015, 1.85, 14.825], [2.395, 3.22, 14.841], [0.002, 4.724, 14.839], [-1.619, 1.855, 16.978], [-4.056, 3.262, 16.982], [0.815, 3.262, 16.976], [-1.616, 4.657, 16.974], [-3.239, 1.858, 19.129], [-0.812, 0.455, 19.128], [-0.813, 3.251, 19.127], [1.612, 1.862, 19.128], [-0.0, 4.656, 21.284], [2.428, 3.264, 21.288], [-2.435, 3.262, 21.286], [-0.003, 1.854, 21.277]]}}], "notes_on_the_results": {"notes": ["at electron barriers under 0.37 eV the Fermi level is inside r²SCAN's own conduction band, whose electrons may hold the barrier up"]}, "run_times": ["structure search with the learned potential PET-MAD, 4 runs (82 to 186 atoms): 437 to 982 s each on 16 vCPUs (AMD EPYC).", "r²SCAN relaxation in our DFT code, 3 runs (82 to 186 atoms): 132 to 389 s each on 16 vCPUs (Intel Xeon).", "r²SCAN single point in our DFT code (132 atoms): 1,275 s on 16 vCPUs (Intel Xeon).", "r²SCAN single point in our DFT code, 2 runs (82 to 186 atoms): 165 to 456 s each on 16 vCPUs (Intel Xeon)."]}